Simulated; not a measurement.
{"formula": "BaN", "space_group": "C2/m", "property": "orbital make-up of the electronic states", "method": {"name": "r²SCAN+rVV10, with Löwdin's projections of the states", "program": "our DFT code", "known_error": "In our tests on 61 crystals, our DFT code and VASP agreed within 0.05 eV on a centre and 1 point on a share nine times in ten, but another choice of orbitals often changes a share by 10 to 60% of itself, and typically moves a centre by 0.1 eV, or by 0.3 for an early metal's d and 0.7 for a metal's p."}, "notes": ["Our DFT code projects the states on free atoms' orbitals, made orthogonal by Löwdin's method, and our own script averages over energy, so counts and shares are approximate.", "A shell's centre is the mean energy of the middle 80% of its filled states, over all its element's atoms, and its marks are the means around their 10% and 90% points. Its count includes its share of the bonds, so a formally empty shell has one too.", "What a shell has below the lowest energy that is counted, as in the 2s bands of N, O and F, is left out, so its count can be short.", "Energies are from the Fermi level, and states are counted down to −12 eV, or −17 for Ba 5p. A shell may have gaps between its marks, so its centre is a mean and needn't be a level. Weight in a distant band can pull a mark far out, and the centre too.", "Densities of states are of both spins, and are converged to about 5%, except beside narrow peaks and in dips. Those at the Fermi level are averaged over about 0.1 eV, so beside a steep edge they take in its tail.", "The rest of the states lies in shells that aren't named, such as most elements' outer s, or in no orbital, as between the atoms. Most metals' empty p shells aren't projected on, so their neighbours' counts and shares take in part of that weight.", "The empty d shell of Ba is projected on for the shares, and not for the counts.", "The d shell of Ba is wide enough to take in part of the neighbours' states, so its weight at the Fermi level can be too high.", "These states are calculated without spin–orbit coupling, which would split Ba 5p."], "caution": "The crystal's structure or ground state is in some doubt; see the notes after the results.", "values": {"filled_shells": {"Ba 5p": {"electrons_per_atom": 5.9, "centre_eV": -13.81, "lower_mark_eV": -14.4, "upper_mark_eV": -12.5}, "N 2p": {"electrons_per_atom": 3.8, "centre_eV": -4.52, "lower_mark_eV": -6.7, "upper_mark_eV": -0.5}}, "states_at_the_fermi_level_per_eV_per_atom": 0.68, "mean_states_per_eV_per_atom_in_ranges_from_the_fermi_level": {"−1.5 to 0 eV": 0.62, "−0.3 to 0 eV": 0.71, "0 to 0.3 eV": 0.62, "0 to 1.5 eV": 0.49}, "shares_at_the_fermi_level_percent": {"N 2p": 49, "Ba 5d": 27, "the rest": 24}, "states_at_the_fermi_level_per_eV_per_atom_of_its_element": {"Ba 5d": 0.37, "N 2p": 0.66}}, "structure": {"cell": {"a": 7.99, "b": 4.017, "c": 8.07, "beta": 114.69}, "sites": [["Ba", "4i", 0.2268, 0, 0.2018], ["N", "4i", 0.4481, 0, 0.045]], "relaxed_in": "r²SCAN+rVV10", "starting_structure": "a calculated one from the Alexandria database"}, "ground_state": {"method": "r²SCAN+rVV10", "program": "our DFT code", "energy_above_hull_meV_per_atom": 63, "magnetic_order": "ferromagnetic", "kind_of_order_is_decided_in_this_method": false}, "notes_on_the_results": {"notes": ["Within 1.5 eV of the Fermi level the density of states, per eV and atom and averaged over about 0.1 eV, is highest (0.83) at −0.45 eV. It stays above half of that from −0.97 to +0.58 eV. Within 1.5 eV of the Fermi level it is lowest (0.27) at +0.85 eV.", "The remaining notes are on the crystal's structure and ground state.", "The crystal's relaxation began in space group P-1 with 4 atoms in the primitive cell, and ended within 0.03 Å of the higher symmetry of space group C2/m.", "Another structure of this formula, one built by analogy with a form of SrN, in space group C2/m too but with its atoms arranged differently, lies 41 meV per atom below the crystal.", "The magnetic order is undecided, since no order with opposed spins was tried. DFT often gives a metal weak moments that the real one lacks, so this one's may not be real."]}, "run_times": {"this_property": ["Our DFT code, r²SCAN+rVV10 single point with density of states, 2 runs (4 atoms, 450 k-points, 2,907-point k-mesh for the density of states, spin-polarised): 2.6 to 3.2 min each on 16 vCPUs (Intel Xeon).", "Of these, the runs added for the analysis of the shells (methods run: r²SCAN+rVV10) used 42 vCPU-minutes.", "Of these, the runs added for the analysis of the Fermi level (methods run: r²SCAN+rVV10) used 52 vCPU-minutes.", "A calculation may also rest on runs that weren't added for it."]}}